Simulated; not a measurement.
{"formula": "Sn2SbSe3", "space_group": "Immm", "property": "optical response and colour of a metal", "method": {"name": "r²SCAN+rVV10", "program": "dft", "known_error": "In our tests on 21 metals, its reflectance near 633 nm missed the measured one by 4 percentage points in the median, but by 19 to 28 in copper, TiN and AuAl₂, and in an earlier test by 38 in VN."}, "notes": ["The spectrum is that of independent particles, without local fields or spin–orbit coupling. The free electrons' damping isn't calculated, but taken as 0.1 eV. The transitions between bands are smeared by 0.1 eV, and their lifetimes, which would smooth peaks and dips, are left out.", "A reflectance is a flat surface's at normal incidence, and the colour is that of its mirror reflection in daylight. They and ε are means over polarisations. The film is free-standing and has that mean ε, and the sunlight is AM1.5G. The sphere is far smaller than the wavelength, and a value for a range is a mean over photon energy.", "The lowest plasmon is taken as the first energy at which ε₁ rises through zero with an ε₂ under 2, or under 5 if that zero is sharp. The strongest peak of energy loss can lie far higher. Over 8 eV ε₁ often grazes zero, so the plasmon can be many eV wide, and another zero could have counted. Its energy hasn't been tested against measurement."], "structure": {"cell": {"a": 4.332, "b": 6.058, "c": 12.15}, "sites": [["Sn", "4i", 0, 0, 0.3342], ["Sb", "2a", 0, 0, 0], ["Se", "2d", 0.5, 0, 0.5], ["Se", "4j", 0.5, 0, 0.1617]], "relaxed_in": "r²SCAN+rVV10", "starting_structure": "a calculated one from the Alexandria database"}, "values": {"unscreened_plasma_energy_of_free_electrons_eV": 4.49, "least_unscreened_plasma_energy_over_polarisations_eV": 3.05, "polarisation_of_plasmon_and_onset": "along b", "lowest_plasmon_eV": 15.94, "interband_onset_eV": null, "reflectance_percent": {"450 nm": 70, "550 nm": 71, "633 nm": 65, "650 nm": 64}, "permittivity_at_633_nm": {"ε1": 1.1, "ε2": 45}, "interband_ε2": {"0.5 eV": 49, "0.75 eV": 36, "1 eV": 33, "1.25 eV": 33, "1.5 eV": 35, "2 eV": 45, "3 eV": 13, "5 eV": 3.3}, "colour_CIELAB": {"L*": 87, "a*": -4, "b*": 0, "C*": 4}, "sunlight_absorbed_by_an_opaque_piece_percent": 34, "daylight_through_a_10_nm_film_percent": 10, "width_of_hyperbolic_range_eV": 0.0, "absorption_of_a_small_sphere_in_water_um2_per_um3": {"400 to 700 nm": 9.8, "700 to 1350 nm": 3.6}, "mean_interband_ε2_from_800_to_2500_nm": 36}, "ground_state": {"method": "r²SCAN+rVV10", "program": "dft", "energy_above_hull_meV_per_atom": 133, "magnetic_order": "none"}, "notes_on_the_results": {"notes": ["The free electrons' plasma energy is 4.49 eV (4.8 along a, 5.3 along b and 3.0 along c). The plasmon is given for light polarised along b, where the crystal conducts best. That polarisation's ε₁ first rises through zero at 1.66 eV, but with an ε₂ of 24 that is too damped to count as a plasmon. The lowest zero that is sharp, or has little loss, is the plasmon at 15.94 eV.", "Up to 8 eV, the mean ε₂ of the transitions between bands has a local peak of 45 at 2.0 eV. For light polarised along b, the ε₂ of the transitions between bands is already over 1 at 0.3 eV, the lowest energy that is looked at, so no onset is given. A clear window, in which it stays under 1 just above the plasmon, is looked for only where the plasmon lies under 5 eV.", "At 633 nm, by axis, ε is 0.57 + 53i along a, −2.3 + 30i along b and 5.0 + 52i along c. Depending on the polarisation, it reflects 68% along a, 61% along b and 67% along c, a contrast of 7 points.", "The absorption of a small sphere of it in water has no strong, clear peak between 0.5 and 5 eV, but rises to 151 μm² per μm³ by 5 eV. The sphere's plasmon needs ε₁ near −3.5 and a small ε₂.", "From 6.41 eV to 7.74 eV, ε₁ is negative for one polarisation and positive for another, and that is the widest of several such stretches. But to count as hyperbolic it has to be larger in size than ε₂ in both, and no such range is 0.05 eV wide. Within that stretch it comes nearest at 6.87 eV, where ε is −0.59 + 2.8i along a, 0.09 + 2.6i along b and 0.86 + 4.1i along c."]}, "run_times": {"this_property": ["r²SCAN+rVV10 single point with independent-particle optics (6 atoms, 360 k-points, 180-point k-mesh for the optics, 92 bands, k·p interpolation between the k-points): 92 s on 4 vCPUs (Intel Xeon)."]}}